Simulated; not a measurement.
{"formula": "Cs3RbK2As2", "space_group": "P3m1", "property": "refractive index and optical absorption", "method": {"name": "r²SCAN+rVV10 by independent particles, moved to HSE06's gap, without excitons, local fields, phonons or spin–orbit coupling", "program": "dft", "known_error": "In our tests on 54 crystals with direct gaps over 1.2 eV, it missed the refractive index measured below the gap by 3% on average, while Abbe numbers were about a quarter too high, and absorption near the edge was often only half the measured."}, "caution": "The crystal's structure or ground state is in some doubt; see the notes after the results.", "values": {"refractive_index_at_long_wavelengths": 2.61, "electronic_permittivity": 6.83, "refractive_index_at_589_nm": 2.43, "refractive_index_at_589_nm_by_polarisation": {"across c": 2.21, "along c": 2.83}, "birefringence_at_long_wavelengths": 0.076, "birefringence_at_589_nm": 0.618, "abbe_number": null, "onset_of_direct_absorption_at_1_per_μm_eV": 1.01, "onset_above_band_gap_eV": 0.38, "onset_of_direct_absorption_at_10_per_μm_eV": 1.65, "direct_absorption_at_589_nm_per_μm": 40, "efficiency_of_an_ideal_solar_cell_0.5_μm_thick_by_direct_absorption_percent": 15.3}, "structure": {"cell": {"a": 5.871, "c": 11.281}, "sites": [["Cs", "1a", 0, 0, 0], ["Cs", "1a", 0, 0, 0.3325], ["Cs", "1b", "1/3", "2/3", 0.5037], ["Rb", "1b", "1/3", "2/3", 0.8351], ["K", "1c", "2/3", "1/3", 0.1609], ["K", "1c", "2/3", "1/3", 0.6717], ["As", "1a", 0, 0, 0.6713], ["As", "1b", "1/3", "2/3", 0.1632]], "relaxed_in": "r²SCAN+rVV10", "starting_structure": "a calculated one from the Open Quantum Materials Database"}, "ground_state": {"method": "r²SCAN+rVV10", "program": "dft", "energy_above_hull_meV_per_atom": 3, "magnetic_order": "none"}, "notes_on_the_results": {"notes": ["Every transition is moved up by 0.28 eV, which makes the least direct gap 0.82 eV, as in HSE06. The band gap in HSE06 is 0.63 eV, and without phonons nothing is absorbed between the two.", "The transition across r²SCAN+rVV10's least direct gap, at Γ, is forbidden or nearly so: its Kane energy 2|p|²/m is under 0.01 eV. The first transition at that point whose mean Kane energy is 1 eV or more lies 0.34 eV higher.", "Some polarisation reaches 1 per μm at 0.92 eV, and at 1.17 eV all of them do, a spread of 0.25 eV. By axis, it is first reached at 1.17 eV across c and 0.92 eV along c.", "Up to 8 eV, the mean ε₂, smoothed by 0.1 eV, has peaks of 10 at 2.0 eV and 7.3 at 4.0 eV.", "Light of 589 nm lies above the direct gap, so the index there is the real part of a complex one, which we haven't tested and which can change fast with the wavelength. The mean index doesn't rise from 656 nm to 486, where it is 3.62 and 1.80, so it has no Abbe number.", "Sunlight (AM1.5G) offers 61.4 mA/cm² above the band gap of 0.63 eV, of which a film 500 nm thick on a mirror, with no reflection at its front, absorbs 47.4 by direct transitions. With only the radiative loss of a perfect absorber with that gap, a film's efficiency would be 15.3%.", "The onsets share the error of HSE06's gap. In our tests on 27 semiconductors to which it gave under 1 eV, HSE06 missed the measured gap by 0.2 eV on average.", "The remaining notes are on the crystal's structure and ground state.", "In r²SCAN+rVV10, a gap as narrow as this crystal's is often half the real one, or less."]}, "run_times": {"this_property": ["HSE06 single point with band energies (8 atoms, 75 k-points, bands at 5 k-points): 45 s on 16 vCPUs (Intel Xeon).", "r²SCAN+rVV10 single point with independent-particle optics (8 atoms, 144 k-points, 99 bands, k·p interpolation between the k-points): 64 s on 4 vCPUs (Intel Xeon).", "r²SCAN+rVV10 single point with independent-particle optics (8 atoms, 144 k-points, 1 k-point for the optics, 15 empty bands): 42 s on 4 vCPUs (Intel Xeon).", "Together these used 19 vCPU-minutes."]}}